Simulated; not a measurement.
{"formula": "NaAlUO5", "space_group": "C2/c", "property": "relaxed structure and formation energy", "method": {"name": "r²SCAN", "program": "dft", "known_error": "On compounds of Pa to Cm in our tests, with or without rVV10, it missed over 50 measured formation enthalpies by 0.07 to 0.08 eV per atom and 147 volumes by 2.2% on average. Its competing phases and elements may have used any of our builds. Put on one zero, their energies agreed within 0.13 meV per atom in nine of ten, but about one magnetic run in fifty ended in another state."}, "notes": ["A learned potential took the relaxation's first steps, and DFT finished it. No distortion of lower symmetry was looked for, except any that an order of spins or orbitals brings, so the crystal may be unstable against one.", "The values with spin–orbit coupling rest on a further run, with no atom moved. All the others leave it out. With Pa to Cm we haven't tested the coupling's effect on the formation energy against measurement, and it can differ much between functionals and between programs.", "The hull is built from a list of measured and predicted phases of these elements, in the same method. Most of those were relaxed by a learned potential and then loosely by DFT, which in a few left the potential's cell as it was.", "In our tests the cohesive energies of Th to Cm missed by up to 1 eV per atom.", "A label such as O1 counts that element's sites, in the structure's order.", "The formation energy is relative to bcc Na, fcc Al, α-U and O₂ molecules.", "Our list of phases has no other structure of this formula, so none was compared.", "Uranium has no stable isotope, so this crystal is radioactive.", "Where empty 5f levels set the gap, that in r²SCAN can be far narrower than a hybrid functional's, and we haven't tested it against measurement.", "With spin–orbit coupling a gap in r²SCAN is usually too narrow, so it needn't be nearer the real one than the gap without."], "values": {"formation_energy_eV_per_atom": -3.043, "energy_above_hull_meV_per_atom": 70, "cohesive_energy_eV_per_atom": 6.09, "band_gap_eV": 2.29, "gap_is_direct": true, "least_direct_gap_eV": 2.29, "density_g_per_cm3": 5.39, "volume_Å3_per_atom": 14.17, "magnetic_order": "none", "formation_energy_with_spin_orbit_eV_per_atom": -3.078, "band_gap_with_spin_orbit_eV": 1.95, "least_direct_gap_with_spin_orbit_eV": 1.95, "dimensions_of_bonding": 3, "is_polar": false, "nearest_neighbours_Å": {"Al–O": 1.76, "U–O": 2.05, "Na–O": 2.32}, "neighbours": {"Na": "7 O (5 at 2.32 to 2.54 and 2 at 3.00 Å) [2 more O at 3.59 Å]", "Al": "4 O (2 at 1.76 and 2 at 1.77 Å) [AlO₄ tetrahedron, angles 103 to 113°]", "U": "6 O (2 at 2.05, 2 at 2.07 and 2 at 2.11 Å) [UO₆ octahedron]", "O1": "2 U at 2.11 Å and 1 Na at 2.32 Å", "O2": "1 Al at 1.77 Å, 1 U at 2.07 Å and 2 Na at 2.54 and 3.00 Å", "O3": "1 Al at 1.76 Å, 1 U at 2.05 Å and 1 Na at 2.49 Å"}, "shortest_distances_of_other_pairs_Å": {"Na–Al": 3.18, "Al–U": 3.49, "Na–U": 3.52, "U–U": 3.92}, "lowest_mixture_of_other_formulas": [{"formula": "Na2U2O7", "space_group": "C2/m", "share_of_atoms": 0.688, "formation_energy_eV_per_atom": -3.025, "structure_is_from": "the Materials Project"}, {"formula": "Al2O3", "space_group": "R-3c", "share_of_atoms": 0.312, "formation_energy_eV_per_atom": -3.308, "structure_is_from": "the Materials Project"}], "energy_above_that_mixture_meV_per_atom": 70}, "structure": {"cell": {"a": 6.983, "b": 9.152, "c": 7.847, "beta": 115.26}, "sites": [["Na", "4e", 0, 0.3373, 0.25], ["Al", "4e", 0, 0.6852, 0.25], ["U", "4a", 0, 0, 0], ["O", "4e", 0, 0.0843, 0.25], ["O", "8f", 0.1038, 0.2013, 0.6277], ["O", "8f", 0.1905, 0.4352, 0.907]], "relaxed_in": "r²SCAN", "before_relaxation": {"source": "a calculated one from the Alexandria database", "space_group": "C2/c", "cell": {"a": 7.167, "b": 9.205, "c": 7.944, "beta": 115.83}, "sites": [["Na", "4e", 0, 0.3345, 0.25], ["Al", "4e", 0, 0.6827, 0.25], ["U", "4a", 0, 0, 0], ["O", "4e", 0, 0.0805, 0.25], ["O", "8f", 0.0933, 0.2044, 0.621], ["O", "8f", 0.1933, 0.439, 0.9005]]}}, "notes_on_the_results": {"notes": ["Through its 7 O, Na shares edges with 2 Na, 1 Al and 4 U, and corners with 4 Al. Through its 4 O, Al shares an edge with 1 Na, and corners with 4 Na and 4 U. Through its 6 O, U shares edges with 4 Na, and corners with 4 Al and 2 U (U–O–U 137°).", "No moments survive from a start with parallel spins.", "The band gap is direct, at a point near k = (0.22, 0, 0.02). The conduction bands are as low at Γ, to within 0.01 eV. Here k is in the reciprocal axes of the conventional cell."]}, "run_times": {"relaxation_and_ground_state": ["The learned potential PET-OMat, first guess at the structure, which DFT may not use (16 atoms): 7 s on 4 vCPUs (AMD EPYC).", "r²SCAN single point, 2 runs (16 atoms): 12 s (30 k-points) and 19 s (45 k-points, spin-polarised) on 4 vCPUs (Intel Xeon).", "r²SCAN single point (16 atoms, 180 k-points): 6 s on 16 vCPUs (Intel Xeon).", "r²SCAN relaxation (16 atoms, 45 k-points, 8 steps): 23 s on 16 vCPUs (Intel Xeon).", "r²SCAN single point with band energies (16 atoms, 45 k-points, bands at 76 k-points): 10 s on 16 vCPUs (Intel Xeon).", "r²SCAN single point with band energies (16 atoms, 45 k-points, bands at 26 k-points): 17 s on 4 vCPUs (Intel Xeon).", "r²SCAN+SOC single point with band energies, 2 runs (16 atoms, 30 k-points): 10 s (bands at 11 k-points) and 22 s (with a search for the band edges over many further k-points) on 16 vCPUs (Intel Xeon).", "Together these used 23 vCPU-minutes."]}}